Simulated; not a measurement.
{"formula": "AcReO4F2", "space_group": "P1", "property": "effective masses", "method": {"name": "r²SCAN without spin–orbit coupling or phonons, as the bare bands' conductivity masses, averaged over each edge's carriers at 300 K", "program": "The DFT code and BoltzTraP2 26.3.1"}, "notes": ["A carrier's mass is the harmonic mean over directions.", "The distance to the next band is the least at one k-point, among the states within 0.1 eV of the edge.", "Spin–orbit coupling on its heavy atoms can change the masses markedly.", "Coordinates of k are in the reciprocal axes of the conventional cell.", "The remaining notes are on the crystal's structure and ground state.", "The gap in r²SCAN is typically 20 to 30% too narrow, by our tests.", "With spin–orbit coupling a gap in r²SCAN is usually too narrow, so it needn't be nearer the real one than the gap without."], "caution": "Some of these results are doubtful; see the notes after them.", "values": {"electron_mass_mₑ": 6.2, "electron_masses_by_direction_mₑ": {"at 3° from the normal to the bc plane": 3.2, "at 3° from [01−1]": 7.9, "at 21° from [011]": 22}, "electron_density_of_states_mass_mₑ": 8.6, "effective_density_of_conduction_states_at_300_K_per_cm3": 6.3e+20, "conduction_bottom_at": "zone-boundary point k = (0, 0.5, 0.5)", "distance_to_the_next_conduction_band_eV": 0.02, "hole_mass_mₑ": 7.0, "hole_masses_by_direction_mₑ": {"at 8° from [1−10]": 3.5, "at 10° from the normal to the ab plane": 10, "at 5° from [110]": 25}, "hole_density_of_states_mass_mₑ": 12, "effective_density_of_valence_states_at_300_K_per_cm3": 1.1e+21, "valence_top_at": "near k = (0.25, 0.25, 0.31)", "distance_to_the_next_valence_band_eV": 0.07}, "structure": {"cell": {"a": 4.725, "b": 4.754, "c": 6.751, "alpha": 73.72, "beta": 85.44, "gamma": 74.03}, "sites": [["Ac", "1a", 0, 0, 0], ["Re", "1a", 0.5509, 0.6741, 0.5073], ["O", "1a", 0.3238, 0.8127, 0.6909], ["O", "1a", 0.3392, 0.6169, 0.3326], ["O", "1a", 0.7381, 0.9354, 0.3758], ["O", "1a", 0.8057, 0.3407, 0.6251], ["F", "1a", 0.4664, 0.1269, 0.9754], ["F", "1a", 0.8932, 0.5139, 0.0378]], "relaxed_in": "r²SCAN", "starting_structure": "a calculated one from the Alexandria database"}, "ground_state": {"method": "r²SCAN", "program": "dft", "energy_above_hull_meV_per_atom": 68, "magnetic_order": "none"}, "notes_on_the_results": {"on_the_method": {"known_error": "We have no test on bands as narrow as its electrons' and holes', whose masses depend strongly on the functional, and whose real carriers often hop as small polarons."}}, "run_times": {"this_property": ["r²SCAN single point with band energies, 4 runs (8 atoms, 75 k-points): from 20 s (bands at 203 k-points) to 28 s (bands at 304 k-points) on 16 vCPUs (Intel Xeon), summing to 98 s.", "r²SCAN single point with band energies, 2 runs (8 atoms, 75 k-points): 21 s (bands at 1 k-point) and 45 s (bands at 20 k-points) on 4 vCPUs (Intel Xeon).", "BoltzTraP2, band interpolation and Boltzmann transport (8 atoms, 7 bands, 487 irreducible k-points): 15 s on 4 vCPUs (Intel Xeon).", "Together these used 32 vCPU-minutes."]}}